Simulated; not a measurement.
{"formula": "Cs3YbBr6", "space_group": "P4_2/m", "property": "relaxed structure and formation energy", "method": {"name": "r²SCAN+rVV10", "program": "dft", "known_error": "On compounds with a large volume per atom in our tests, it missed measured formation enthalpies by 0.06 eV per atom and volumes by 1.7% on average. Its competing phases and elements may have used any of our builds. Put on one zero, their energies agreed within 0.13 meV per atom in nine of ten, but about one magnetic run in fifty ended in another state."}, "notes": ["A learned potential took the relaxation's first steps, and DFT finished it. No distortion of lower symmetry was looked for, except any that an order of spins or orbitals brings, so the crystal may be unstable against one.", "The values with spin–orbit coupling rest on a further run, with no atom moved and the spins started along c. All the others leave it out.", "The hull is built from a list of measured and predicted phases of these elements, in the same method. Most of those were relaxed by a learned potential and then loosely by DFT, which in a few left the potential's cell as it was.", "A label such as Cs1 counts that element's sites, in the structure's order.", "The formation energy is relative to bcc Cs, fcc Yb and solid Br₂.", "r²SCAN binds trivalent Yb too weakly, by about 0.6 eV for each Yb atom beyond its usual error, and divalent YbCl₂ by 0.4, in our tests against measurement. It also puts Yb's filled 4f levels too high, which narrows the gap of a compound of divalent Yb or closes it.", "Its gap is called direct or indirect in the zone of the magnetic cell, which is twice as large as the crystal's primitive cell and folds its bands.", "Beside the open 4f shell of trivalent Ce, Eu or Yb, the gap in r²SCAN+rVV10 usually opens at the 4f levels, and was 4 to 8 times too narrow in our tests on five oxides.", "With spin–orbit coupling a gap in r²SCAN+rVV10 is usually too narrow, so it needn't be nearer the real one than the gap without.", "r²SCAN+rVV10 can choose the wrong magnetic order, or give one to a crystal that really has none."], "caution": "Some of these results are doubtful; see the notes after them.", "structure": {"cell": {"a": 9.707, "c": 7.9}, "sites": [["Cs", "2a", 0, 0, 0], ["Cs", "4j", 0.4084, 0.2367, 0], ["Yb", "2c", 0, 0.5, 0], ["Br", "4j", 0.2714, 0.581, 0], ["Br", "8k", 0.0653, 0.307, 0.2452]], "relaxed_in": "r²SCAN+rVV10", "before_relaxation": {"source": "a guess, made by putting other elements into another crystal's structure, and relaxing or resizing it with learned potentials", "space_group": "P4_2/m", "cell": {"a": 9.829, "c": 8.088}, "sites": [["Cs", "2a", 0, 0, 0], ["Cs", "4j", 0.4188, 0.2349, 0], ["Yb", "2c", 0, 0.5, 0], ["Br", "4j", 0.2719, 0.5706, 0], ["Br", "8k", 0.0568, 0.3083, 0.2426]]}}, "values": {"formation_energy_eV_per_atom": -2.054, "energy_above_hull_meV_per_atom": 0, "cohesive_energy_eV_per_atom": 3.4, "band_gap_eV": 0.42, "gap_is_direct": false, "least_direct_gap_eV": 0.44, "density_g_per_cm3": 4.69, "volume_Å3_per_atom": 37.22, "magnetic_order": "antiferromagnetic", "kind_of_order_is_decided_in_this_method": true, "net_moment_μB_per_formula_unit": 0.0, "formation_energy_with_spin_orbit_eV_per_atom": -2.06, "band_gap_with_spin_orbit_eV": 0.32, "dimensions_of_bonding": 3, "is_polar": false, "nearest_neighbours_Å": {"Yb–Br": 2.75, "Cs–Br": 3.58}, "neighbours": {"Cs1": "8 Br (4 at 3.61 and 4 at 3.65 Å) [CsBr₈ cube]", "Cs2": "10 Br at 3.58 to 3.97 Å", "Yb": "6 Br (2 at 2.75 and 4 at 2.77 Å) [YbBr₆ octahedron]", "Br1": "1 Yb at 2.75 Å and 4 Cs (1 at 3.58, 1 at 3.60 and 2 at 3.97 Å)", "Br2": "1 Yb at 2.77 Å and 5 Cs at 3.61 to 3.91 Å"}, "shortest_distances_of_other_pairs_Å": {"Cs–Cs": 3.95}, "lowest_mixture_of_other_formulas": [{"formula": "Cs3Yb2Br9", "space_group": "R-3c", "share_of_atoms": 0.7, "formation_energy_eV_per_atom": -2.019, "structure_is_by_analogy": true}, {"formula": "CsBr", "space_group": "Pm-3m", "share_of_atoms": 0.3, "formation_energy_eV_per_atom": -2.06, "structure_is_from": "the Materials Project"}], "energy_above_that_mixture_meV_per_atom": -22}, "notes_on_the_results": {"notes": ["Another structure of this formula, one built by analogy with a form of Cs₃LaBr₆, in space group C2/c, lies 8 meV per atom above the crystal.", "In its magnetic order, a distortion strains the crystal by up to 0.2% and shifts atoms by up to 0.04 Å, which is averaged out in the structure that is given.", "Spin–orbit coupling changes the gap by at most a third, and on average narrows the direct gaps by under a third of the least one, so the bands are taken not to be inverted by it. Its band edges weren't searched for again with spin–orbit coupling, so its gap with that may be too wide."]}, "run_times": {"relaxation_and_ground_state": ["The learned potential PET-MAD, first guess at the structure, which DFT may not use (20 atoms): 17 s on 4 vCPUs (AMD EPYC).", "r²SCAN+rVV10 single point, 5 runs (spin-polarised): from 6 s (20 atoms, 16 k-points, light settings) to 42 s (40 atoms, 8 k-points, light settings) on 16 vCPUs, summing to 1.9 min.", "r²SCAN+rVV10 single point, 2 runs (20 atoms, 16 k-points, light settings): 19 s and 32 s (spin-polarised) on 4 vCPUs (Intel Xeon).", "r²SCAN+rVV10 relaxation, 5 runs (spin-polarised): from 23 s (20 atoms, 64 k-points, 2 steps) to 94 s (40 atoms, 16 k-points, 5 steps) on 16 vCPUs, summing to 3.9 min.", "r²SCAN+rVV10 single point with band energies, 4 runs (40 atoms, spin-polarised): from 86 s (8 k-points, bands at 13 k-points) to 5.2 min (32 k-points, bands at 95 k-points) on 16 vCPUs (Intel Xeon), summing to 12 min.", "r²SCAN+rVV10+SOC single point with band energies (40 atoms, 8 k-points, bands at 13 k-points): 5.9 min on 16 vCPUs (Intel Xeon).", "Together these used 6.3 vCPU-hours."]}}